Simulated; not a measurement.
{"fragment": "Mo(PF3)5", "formula": "MoP5F15", "covered_by": "Si*, 26 in the cell, or 15.7 a nm²", "face": "tetragonal MoSi₂(112)", "about": "Part of a network of reactions for the thermal atomic layer deposition of MoSi2 on itself. The slab was cut from the crystal at rev-vdW-DF2's lattice (a = 3.215, c = 7.867 Å), and is 8.3 Å thick, with its lowest 57% of atoms held and Si outermost. In rev-vdW-DF2 it had the lowest surface energy of 19 endings of 9 low-index faces that aren't polar, each in its smallest cell, at chemical potentials midway between those of the film's equilibria with its two neighbouring solids. In rev-vdW-DF2's tests of this slab with Cl, CO and an adatom, a finer k-mesh than the energies' moved an energy of adsorption by up to 0.02 eV (1.8%), a wider cell (where the site was the same) by 0.03 eV (2.3%), and more held layers by 0.09 eV (7.4%), where the percentages are of those energies' mean size. Its outer atoms shift off their symmetric places, in patterns that lie within 0.02 eV a cell of one another. The film is taken to be this form of the crystal, though it may grow in another, or be amorphous.", "method": "Plane-wave PAW DFT in our DFT code. rev-vdW-DF2 made the structures and vibrations, from starts that learned potentials proposed, and r²SCAN+rVV10, optB88-vdW and RPBE are single points on those structures. optB88-vdW is close kin to rev-vdW-DF2, so their agreement shows little. RPBE has no dispersion, so it binds large fragments too weakly, to the slab and to each other. A star marks what is adsorbed. Energies are electronic, with no zero-point energy unless they say so. PET-MAD ran with D3 dispersion. The slab is Mo32Si80, with its lowest 64 atoms held, in a cell of 1.65 nm² by 30 Å, with a dipole correction. Its k-mesh is 2×2 shifted for structures and 2×2 shifted for energies, which are extrapolated from a Gaussian smearing of 0.2 eV. Each energy had a search for lower electronic states. rev-vdW-DF2's also tested for a magnet, and the other methods have spin only where it found one. In a bond or a structure the slab's atoms are marked (s) and the layer's (l), and z is from the slab's highest atom under the layer alone. Atoms count as bonded within 1.22 times the sum of their covalent radii plus 0.1 Å, and hollows of different stacking aren't told apart. Wavenumbers are with the slab held still, so by the reduced mass the stretch of a bond to one of its atoms is too low, by up to about half where that atom is much the lighter. The layer is held still too, so the stretch of a heavy atom's bond to one of its light atoms can be several times too low. The layer serves as the surface. Its atoms stay near their places in the lowest arrangement found in which all touch the slab, and none of the slab's moves by over about 1.8 Å. Each energy is taken against that layer alone. Whatever the equation names is added to the whole layer. Whether such a layer would form, or last at a process's temperature, isn't tested here.", "the_layer_alone_in_rev-vdW-DF2": {"copies_by_their_bonds": {"Si to 1 Si": 10, "Si to 1 Mo and 2 Si": 4, "Si to 1 Mo and 3 Si": 4, "Si to 1 Mo and 4 Si": 2, "Si to 2 Si": 2, "Si to 1 Mo and 1 Si": 2, "Si to 4 Si": 1, "Si to 3 Si": 1}, "contacts_of_bonding_length_between_copies": {"Si–Si": 41}, "it_rebuilds_the_face": "It moves atoms of the slab by up to about 1.4 Å."}, "known_errors": ["Against 9 binding energies of H, O and small molecules on Ru, Rh and Ir, derived from measurements, the mean absolute error was 0.33 eV (29% of the mean size) in rev-vdW-DF2, 0.49 (43%) in r²SCAN+rVV10, 0.33 (29%) in optB88-vdW and 0.29 (25%) in RPBE. In rev-vdW-DF2, all of them were too strong. RPBE's error is mostly that of NH₃ and two alkanes, which it binds too weakly or not at all. In rev-vdW-DF2, 7 differences between them of over 0.2 eV (0.61 on average) were 25% off, and 100% had the right sign. So rev-vdW-DF2 missed our pass mark (0.2 eV and 25%, with differences under 50% off and 85% right in sign). Trends between faces are barely tested. No measured case had a halogen, a precursor or a large ligand, or was on Mo or a compound.", "In all 26 whole reactions that were checked against tabulated enthalpies (of metal halides, carbonyls and RuO₄), all four methods put the way from the gaseous precursor to the film too far uphill, by a mean 1.6 to 1.9 eV a molecule (47% to 57% of the mean size). Their spread doesn't show this error, and how it's shared among the steps is unknown.", "That check is of clean faces. Among spectators only two values were checked, water's binding among O on Ru and CO's barrier to burning among O on Rh (with 0.44 of a layer, against the measured 0.5), and the mean absolute error was 0.18 eV (20% of the mean size) in rev-vdW-DF2, 0.33 (37%) in r²SCAN+rVV10, 0.18 (21%) in optB88-vdW and 0.27 (30%) in RPBE. These are too few for a pass.", "A lower arrangement may exist. A fragment that is no step's reactant has seldom had such a start.", "Of 161 random states and tops on covered faces, a search twice as long from another seed found one lower by over 0.1 eV for 29 (18%), by 1.12 eV at most, and only a higher one for 25. It found one for 1 of the 2 that had none.", "In 14 random cases with no spin in the narrower cells, VASP's r²SCAN+rVV10 gave the saddles' heights over their two ends within 0.008 eV of this program's on average (1.0% of their mean size), and 0.04 eV at worst."], "search": "The learned potential PET-MAD relaxed 112 starts, and then 96 changes to the lowest. Another learned potential relaxed the lowest again, with more starts. DFT relaxed 4 of the proposed structures.", "reaction": "Mo(solid) + 15 HF(g) + 5 PH3(g) → Mo(PF3)5* + 15 H2(g)", "its_energy_eV": {"covered": {"r²SCAN+rVV10": -12.34, "optB88-vdW": -12.64, "RPBE": -7.05, "signs": "agree"}, "clean": {"rev-vdW-DF2": -10.4, "r²SCAN+rVV10": -11.53, "optB88-vdW": -11.45, "RPBE": -5.99}}, "rise_from_the_clean_face_eV": {"rev-vdW-DF2": -0.81, "r²SCAN+rVV10": -0.81, "optB88-vdW": -1.19, "RPBE": -1.06, "range": "0.38 eV, 39% of their mean size (0.38 eV without RPBE)", "signs": "agree"}, "in_rev-vdW-DF2": {"bonded": "Mo to 1 Si", "bonded_on_the_clean_face": "Mo to 1 Si", "bonds_to_the_slab_Å": {"Mo1–Si(l)": [2.55]}, "own_bonds_Å": {"Mo1–P3": 2.34, "F2–P3": 1.59, "P3–F4": 1.58, "P3–F5": 1.6, "Mo1–P7": 2.35, "F6–P7": 1.59, "P7–F8": 1.58, "P7–F9": 1.59, "Mo1–P11": 2.35, "F10–P11": 1.58, "P11–F12": 1.58, "P11–F13": 1.6, "Mo1–P15": 2.35, "F14–P15": 1.6, "P15–F16": 1.58, "P15–F17": 1.59, "Mo1–P19": 2.33, "F18–P19": 1.59, "P19–F20": 1.58, "P19–F21": 1.58}, "bader_charge_e": -0.42, "bader_charges_e": {"Mo1": 0.54, "F2": -0.8, "P3": 2.19, "F4": -0.79, "F5": -0.81, "F6": -0.8, "P7": 2.21, "F8": -0.79, "F9": -0.82, "F10": -0.79, "P11": 2.21, "F12": -0.8, "F13": -0.82, "F14": -0.82, "P15": 2.2, "F16": -0.79, "F17": -0.8, "F18": -0.79, "P19": 2.23, "F20": -0.79, "F21": -0.79}, "work_function_eV": {"the_layer_alone": 4.7, "with_it": 5.46}, "wavenumbers_cm-1": "15 17 21 24 27 35 40 43 48 51 54 60 65 74 78 87 90 105 169 184 185 199 200 203 203 205 207 213 214 215 309 318 320 342 343 348 355 358 362 363 394 395 401 467 468 481 484 499 750 754 764 779 784 786 794 797 798 813 814 824 829 836 876", "structure_Å": "Mo1 0.00 0.00 5.54; F2 1.69 -3.00 5.36; P3 0.27 -2.33 5.62; F4 -0.09 -3.13 6.93; F5 -0.54 -3.26 4.61; F6 0.70 3.38 5.26; P7 -0.45 2.31 5.48; F8 -1.12 3.00 6.73; F9 -1.46 2.88 4.39; F10 3.20 -0.32 6.71; P11 2.34 0.23 5.50; F12 3.04 1.65 5.39; F13 3.18 -0.49 4.35; F14 -2.96 -1.19 4.25; P15 -2.31 -0.42 5.49; F16 -2.96 -1.34 6.60; F17 -3.37 0.75 5.55; F18 0.81 1.36 8.53; P19 0.04 0.14 7.87; F20 0.71 -1.00 8.75; F21 -1.30 0.28 8.70; Si(l) 0.07 -0.15 3.00"}, "doubts": ["Some of these results are doubtful; see the notes after them."], "notes_on_the_results": {"doubts": ["Mo(PF3)5* moves distant atoms of the slab or the layer by up to 1.25 Å, so its energy may include a change of the face itself.", "The layer itself may not last. In rev-vdW-DF2 a structure of it in which a copy rose out of contact with the slab lay 0.45 eV lower, and was set aside."]}, "run_times": ["a search for a fragment's layers with the learned potential PET-MAD (151 atoms): 5,990 s on 16 vCPUs (AMD EPYC).", "anneals by molecular dynamics, and relaxations with a learned potential, and not DFT, 2 runs (138 to 140 atoms): 32 to 97 s each on one shared H100.", "relaxations with a learned potential, and not DFT, 3 runs (138 to 159 atoms): 2 to 55 s each on one shared H100.", "rev-vdW-DF2 relaxation of a slab in our DFT code, 16 runs (138 to 159 atoms): 125 to 1,508 s each on 16 vCPUs (AMD EPYC, Intel Xeon).", "rev-vdW-DF2 single point on a slab in our DFT code, with a search for lower electronic states, 4 runs (138 to 159 atoms): 54 to 235 s each on 16 vCPUs (AMD EPYC, Intel Xeon).", "a search for a fragment's poses with the learned potential PET-MAD (159 atoms): 2,356 s on 16 vCPUs (AMD EPYC).", "r²SCAN+rVV10 single point on a slab in our DFT code, with a search for lower electronic states, 2 runs (138 to 159 atoms): 135 to 297 s each on 16 vCPUs (AMD EPYC, Intel Xeon).", "optB88-vdW single point on a slab in our DFT code, with a search for lower electronic states, 2 runs (138 to 159 atoms): 59 to 101 s each on 16 vCPUs (AMD EPYC).", "RPBE single point on a slab in our DFT code, with a search for lower electronic states, 2 runs (138 to 159 atoms): 63 to 82 s each on 16 vCPUs (AMD EPYC, Intel Xeon).", "rev-vdW-DF2 force constants of an adsorbate by finite differences in our DFT code, 4 runs (159 atoms): 718 to 1,603 s each on 16 vCPUs (AMD EPYC, Intel Xeon)."]}